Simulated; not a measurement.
{"subject": "Diffusion of C along the coincidence interface of Cu(111) with Al-terminated α-Al2O3(0001)", "series": ["Solutes and the host's own atoms diffusing along the coincidence interface of Cu(111) with Al-terminated α-Al2O3(0001), in which the moving element changes", "Diffusion of C along interfaces of Cu (fcc), in which the liner or cap changes"], "method": "Plane-wave PAW r²SCAN, at a cutoff of 540 eV, with no spin–orbit coupling, zero-point energy, tunnelling or entropy. The periodic cell has 175 sites and one defect, 9.1 Å from its images. Its size is fixed, as are the atoms at its second interface, 15.0 Å away through the Cu and 10.1 Å on the other side. The perfect crystal's cell has 108 sites, and meshes that are about as dense. A learned potential proposed the defect's forms and the hops between them, some of several atoms at once, from 4.5 Å into the Cu, where heights are negative, to 1.0 Å beyond the interface. The guest wasn't tried on the sites of the Al2O3 or inside that, where it may lie lower. An optimiser of ours then relaxed on r²SCAN's forces the forms that might be lowest, and the forms and saddles of the lowest routes, aiming at 0.03 eV/Å, on 6 k-points and with a Gaussian smearing of 0.25 eV. Those runs had no spin. Hops in which atoms pass from site to site in a ring round the cell were left out. Each relaxed hop was traced from end to end, in steps that move no atom by more than about 1 Å, so a short one may have no points but its ends and its top. No frequencies were calculated. Each energy is a single point on 33 k-points, with a search for lower electronic states, extrapolated from a smearing of 0.15 eV. There the program solves a few k-points and interpolates to the rest, and the search's trials take a coarser mesh. The other methods are such single points on r²SCAN's deciding structures, on 33 k-points, scaled to their own volume of Cu: PBEsol (510 eV, lengths × 0.9964) and RPBE (510 eV, lengths × 1.0269). Lengths, charges and moments are r²SCAN's. A route is a chain of hops that carries C on without end, at least partly along the named direction, and its migration barrier is its highest point over that defect's lowest form. Each activation energy counts from the lowest state in its own cell, so where the interface binds the mover it can have a higher one than the crystal and still carry more. An activation energy adds the cost of forming that defect from the lowest state of C in the same cell, with the host's atoms taken from or given to the perfect crystal. C was made to travel only as an interstitial.", "known_errors": "In random cases without a gap, a second search, twice as hard and on another potential, changed the easiest direction's value by 0.03 eV on average (2% of the mean value), and by over 0.1 eV in 4 of 32, and the other direction's by 0.02 eV on average (1% of the mean value), and by over 0.1 eV in 3 of 32. In tests, mostly of metals' grain boundaries, a new search in a cell of about twice the area changed the easiest direction's value by 0.15 eV on average (8% of the mean value), and by over 0.1 eV in 7 of 12, and the other direction's by 0.13 eV on average (6% of the mean value), and by over 0.1 eV in 3 of 11. One ordered boundary or interface at 0 K isn't a real one, which is more disordered and has many routes.", "lab_check": "This sort missed its lab check, of activation energies along wires' interfaces. Differences between liners or caps were off by 0.39 eV, or 128% of their measured size. Real liners and caps are often amorphous, and ours are crystals.", "clean_interface": {"method": "r²SCAN", "surface_cells_of_wire_and_partner": [13, 4], "angle_between_their_shortest_lattice_vectors_deg": 13.9, "wire_strain_percent": 0, "partner_principal_strains_percent": [-4.2, -4.2], "wire_thickness_A": 15.0, "partner_thickness_A": 10.1, "wire_atoms_in_a_full_layer": 13, "wire_atoms_added_at_the_interface": 4, "wires_outer_layers": [{"atoms": 4, "spacing_from_the_partners_first_layer_A": 0.79}, {"atoms": 13, "spacing_from_the_partners_first_layer_A": 2.64}], "pairs_across_the_interface": {"Cu-Al": {"shortest_A": 2.63, "within_3.04_A": {"pairs_per_nm2": 30.6, "mean_A": 2.77}}, "Cu-O": {"shortest_A": 2.0, "within_2.38_A": {"pairs_per_nm2": 16.7, "mean_A": 2.08}}}, "work_of_parting_one_layer_within_the_wire_J_m2": 2.94, "found_by": "learned potentials' searches over translations and the number of the wire's atoms, with the lowest forms relaxed in r²SCAN. The orientation and termination were chosen, and the interface was kept sharp."}, "in_the_perfect_crystal": [{"defect": "C on a site", "searched": {"PET-MAD": {"starts": 5, "forms": 1}, "r²SCAN": {"forms": 1}}, "forms": [{"form": "A", "C": {"neighbours_A": {"Cu": [1.89, 1.89, 1.89, 1.89, 2.04]}, "next_atom_beyond_those_A": 2.96, "Voronoi_volume_A3": 9.7, "from_the_nearest_Cu_site_A": 1.55, "Bader_charge_e": -0.88}, "over_the_lowest_form_eV": {"r²SCAN": 0.0}}], "lowest_form_over_the_lowest_state_of_C_here_eV": {"r²SCAN": 1.0, "PBEsol": 1.09, "RPBE": 0.93}}, {"defect": "C as an interstitial", "searched": {"PET-MAD": {"starts": 19, "forms": 1, "paths": 3}, "r²SCAN": {"forms": 1, "paths": 1}}, "forms": [{"form": "A", "C": {"neighbours_A": {"Cu": [1.9, 1.91, 1.91, 1.91, 1.91, 1.91]}, "next_atom_beyond_those_A": 3.13, "Voronoi_volume_A3": 6.9, "Bader_charge_e": -1.01}, "over_the_lowest_form_eV": {"r²SCAN": 0.0}}], "lowest_form_over_the_lowest_state_of_C_here_eV": {"r²SCAN": 0.0, "PBEsol": 0.0, "RPBE": 0.0}, "main_hops": [{"hop": 1, "between_forms": ["A", "A"], "atoms_that_move_A": [["C", 2.53]], "C_at_the_top": {"neighbours_A": {"Cu": [1.78, 1.78, 2.07, 2.07, 2.08, 2.08]}, "next_atom_beyond_those_A": 2.88, "Voronoi_volume_A3": 7.6, "Bader_charge_e": -0.94}, "top_over_its_two_ends_eV": {"r²SCAN": [1.16, 1.16]}, "top_over_the_lowest_form_eV": {"r²SCAN": 1.16}}], "lowest_route_in_any_direction": {"hops_in_a_repeat": 1, "repeat_A": 2.53, "highest_hop": 1, "migration_barrier_eV": {"r²SCAN": 1.16, "PBEsol": 1.2, "RPBE": 1.06}}}], "at_the_interface": [{"defect": "C on a site", "searched": {"PET-MAD": {"starts": 28, "forms": 15}, "r²SCAN": {"forms": 4}}, "forms": [{"form": "A", "C": {"height_A": -0.58, "neighbours_A": {"Cu": [1.87, 1.87, 1.94, 1.96], "Al": [2.03]}, "next_atom_beyond_those_A": 2.75, "Voronoi_volume_A3": 9.3, "from_the_nearest_Cu_site_A": 1.56, "Bader_charge_e": -1.23}, "over_the_lowest_form_eV": {"r²SCAN": 0.0}}], "lowest_form_over_the_lowest_state_of_C_here_eV": {"r²SCAN": 0.16, "PBEsol": 0.15, "RPBE": 0.0}}, {"defect": "C as an interstitial", "searched": {"PET-MAD": {"starts": 97, "forms": 24, "paths": 240}, "r²SCAN": {"forms": 8, "paths": 9, "further_tops_looked_at": 9}}, "forms": [{"form": "A", "C": {"height_A": -0.66, "neighbours_A": {"Cu": [1.87, 1.88, 2.0, 2.13, 2.18], "Al": [2.03]}, "next_atom_beyond_those_A": 2.77, "Voronoi_volume_A3": 8.9, "Bader_charge_e": -1.31}, "over_the_lowest_form_eV": {"r²SCAN": 0.0}}, {"form": "B", "C": {"height_A": -0.61, "neighbours_A": {"Cu": [1.85, 1.87, 1.93, 1.99], "Al": [2.01]}, "next_atom_beyond_those_A": 2.68, "Voronoi_volume_A3": 9.3, "Bader_charge_e": -1.27}, "over_the_lowest_form_eV": {"r²SCAN": 0.04}}, {"form": "C", "C": {"height_A": -0.59, "neighbours_A": {"Cu": [1.88, 1.88, 1.92, 1.93], "Al": [2.02]}, "next_atom_beyond_those_A": 2.73, "Voronoi_volume_A3": 9.3, "Bader_charge_e": -1.26}, "over_the_lowest_form_eV": {"r²SCAN": 0.17}}, {"form": "D", "C": {"height_A": -2.32, "neighbours_A": {"Cu": [1.9, 1.91, 1.92, 1.95, 1.95, 2.02]}, "next_atom_beyond_those_A": 2.7, "Voronoi_volume_A3": 7.3, "Bader_charge_e": -1.0}, "over_the_lowest_form_eV": {"r²SCAN": 0.46}}, {"form": "E", "C": {"height_A": -1.23, "neighbours_A": {"Cu": [1.84, 1.86, 1.94, 2.06, 2.07, 2.21]}, "next_atom_beyond_those_A": 2.96, "Voronoi_volume_A3": 8.4, "Bader_charge_e": -0.96}, "over_the_lowest_form_eV": {"r²SCAN": 0.77}}], "lowest_form_over_the_lowest_state_of_C_here_eV": {"r²SCAN": 0.0, "PBEsol": 0.0, "RPBE": 0.05}, "main_hops": [{"hop": 1, "between_forms": ["C", "D"], "atoms_that_move_A": [["C", 2.28]], "C_at_the_top": {"height_A": -1.84, "neighbours_A": {"Cu": [1.86, 1.87, 1.98, 2.0, 2.12, 2.25, 2.32]}, "next_atom_beyond_those_A": 2.51, "Voronoi_volume_A3": 7.6, "Bader_charge_e": -1.0}, "top_over_its_two_ends_eV": {"r²SCAN": [0.38, 0.09]}, "top_over_the_lowest_form_eV": {"r²SCAN": 0.54}}, {"hop": 2, "between_forms": ["E", "A"], "atoms_that_move_A": [["C", 1.88], ["Cu", 1.0], ["Cu", 0.86]], "C_at_the_top": {"height_A": -1.23, "neighbours_A": {"Cu": [1.84, 1.86, 1.94, 2.06, 2.07, 2.21]}, "next_atom_beyond_those_A": 2.96, "Voronoi_volume_A3": 8.4, "Bader_charge_e": -0.96}, "top": "Its higher end, as no barrier was found between the two.", "top_over_its_two_ends_eV": {"r²SCAN": [0.0, 0.77]}, "top_over_the_lowest_form_eV": {"r²SCAN": 0.77}}, {"hop": 3, "between_forms": ["E", "D"], "atoms_that_move_A": [["C", 2.02]], "C_at_the_top": {"height_A": -1.23, "neighbours_A": {"Cu": [1.84, 1.86, 1.94, 2.05, 2.09, 2.21]}, "next_atom_beyond_those_A": 2.95, "Voronoi_volume_A3": 8.5, "Bader_charge_e": -0.96}, "top_over_its_two_ends_eV": {"r²SCAN": [0.0, 0.32]}, "top_over_the_lowest_form_eV": {"r²SCAN": 0.77}}, {"hop": 4, "between_forms": ["E", "A"], "atoms_that_move_A": [["C", 2.16]], "C_at_the_top": {"height_A": -1.24, "neighbours_A": {"Cu": [1.84, 1.85, 1.89, 1.97, 2.11]}, "next_atom_beyond_those_A": 2.6, "Voronoi_volume_A3": 8.8, "Bader_charge_e": -0.9}, "top_over_its_two_ends_eV": {"r²SCAN": [0.06, 0.84]}, "top_over_the_lowest_form_eV": {"r²SCAN": 0.84}}], "lowest_route_along_[-101]": {"hops_in_a_repeat": 8, "repeat_A": {"[-101]": 2.53, "[1-21]": 8.76}, "highest_hop": 4, "migration_barrier_eV": {"r²SCAN": 0.84, "PBEsol": 0.72, "RPBE": 0.77}}, "lowest_route_along_[1-21]": {"hops_in_a_repeat": 8, "repeat_A": {"[-101]": 2.53, "[1-21]": 8.76}, "highest_hop": 4, "migration_barrier_eV": {"r²SCAN": 0.84, "PBEsol": 0.72, "RPBE": 0.77}}}], "result": {"in the perfect crystal": {"carried_in_r²SCAN_by": "C as an interstitial", "activation_energy_eV": {"r²SCAN": 1.16, "PBEsol": 1.2, "RPBE": 1.06}}, "along [-101]": {"carried_in_r²SCAN_by": "C as an interstitial", "activation_energy_eV": {"r²SCAN": 0.84, "PBEsol": 0.72, "RPBE": 0.82}}, "along [1-21]": {"carried_in_r²SCAN_by": "C as an interstitial", "activation_energy_eV": {"r²SCAN": 0.84, "PBEsol": 0.72, "RPBE": 0.82}}, "segregation_energy_eV_negative_if_bound": {"r²SCAN": -0.69, "PBEsol": -0.51, "RPBE": -0.68}, "easiest_top_over_the_lowest_state_in_the_perfect_crystal_eV": {"r²SCAN": 0.14, "PBEsol": 0.22, "RPBE": 0.14}, "easiest_direction_less_the_perfect_crystal_eV": {"r²SCAN": -0.32, "PBEsol": -0.48, "RPBE": -0.24}, "agreement": "The methods agree on the sign. In r²SCAN, PBEsol and RPBE the activation energy is lower along the interface. They span 0.24 eV, or 50% of the largest.", "with_the_segregation_energy_counted": {"about": "That difference plus the segregation energy is the change in the activation energy of the flux of C, while it's dilute and in equilibrium with the perfect crystal. A strongly bound one soon fills its sites, and then gains less.", "easiest_direction_less_the_perfect_crystal_eV": {"r²SCAN": -1.02, "PBEsol": -0.98, "RPBE": -0.92}, "agreement": "The methods agree on the sign. In r²SCAN, PBEsol and RPBE that flux has a lower activation energy along the interface. They span 0.10 eV, or 10% of the largest."}, "log10_rates": {"about": "The common logarithm of (kT/h) exp(−E/kT), per second, with that activation energy as E. The prefactor is assumed, and entropies and correlation are left out, so it may be off by a few powers of ten.", "at_100_C": {"easiest direction": {"r²SCAN": 1.5, "PBEsol": 3.2, "RPBE": 1.8, "spread": 1.7}, "perfect crystal": {"r²SCAN": -2.8, "PBEsol": -3.3, "RPBE": -1.4, "spread": 1.9}}, "at_400_C": {"easiest direction": {"r²SCAN": 6.9, "PBEsol": 7.8, "RPBE": 7.0, "spread": 0.9}, "perfect crystal": {"r²SCAN": 4.5, "PBEsol": 4.2, "RPBE": 5.2, "spread": 1.0}}}}, "structures": {"of": "C as an interstitial, at the interface, relaxed in r²SCAN", "cell_A": [[8.8491, 2.1896, 0.0], [-6.3208, 6.5688, 0.0], [0.0, 0.0, 25.072]], "interface_at_z_A": 12.54, "symbols": "Cu Cu Cu Cu Cu Cu Cu Cu Cu Cu Cu Cu Cu O O O O O O O O O O O O Al Al Al Al Cu Cu Cu Cu Cu Cu Cu Cu Cu Cu Cu Cu Cu Cu Cu Cu Cu Cu Cu Cu Cu Cu Cu Cu Cu Cu Cu Cu Cu Cu Cu Cu Cu Cu Cu Cu Cu Cu Cu Cu Cu Cu Cu Cu Cu Cu Cu Cu Cu Cu Cu Cu Cu Cu Cu Cu Cu Cu Cu Cu Cu Cu Cu Cu Cu Cu Cu Cu Cu Cu Cu Cu Cu Cu Cu Cu Cu Cu Al Al Al Al O O O O O O O O O O O O Al Al Al Al Al Al Al Al O O O O O O O O O O O O Al Al Al Al Al Al Al Al O O O O O O O O O O O O Al Al Al Al Al Al Al Al Cu Cu Cu Cu C", "lowest_form_A": [[3.82, 5.11, 23.73], [2.57, 7.31, 23.79], [7.57, 2.88, 23.79], [-2.49, 2.88, 23.58], [-3.76, 5.08, 23.58], [1.24, 0.76, 23.79], [0.01, 2.96, 23.58], [-1.26, 5.11, 23.91], [-2.58, 7.28, 23.58], [2.52, 2.94, 23.73], [1.28, 5.16, 23.58], [-0.04, 7.29, 23.58], [5.05, 2.9, 23.73], [1.09, 8.31, 20.95], [-5.21, 5.55, 20.95], [0.33, 1.47, 20.95], [4.24, 5.03, 20.96], [-2.05, 2.28, 20.99], [-2.84, 4.76, 20.97], [-3.32, 7.21, 20.99], [-0.78, 6.64, 20.97], [4.77, 2.58, 20.96], [-0.18, 3.92, 20.97], [2.38, 3.34, 20.96], [1.58, 5.84, 20.99], [3.16, 6.22, 21.51], [6.34, 2.92, 21.51], [-1.26, 5.11, 21.52], [1.89, 1.81, 21.51], [5.07, 4.35, 0.66], [3.82, 6.55, 0.68], [-6.32, 6.55, 0.72], [-1.25, 2.19, 0.64], [-2.56, 4.32, 0.67], [-3.78, 6.52, 0.64], [1.25, 2.18, 0.68], [0.05, 4.35, 0.68], [-1.28, 6.59, 0.68], [3.78, 2.16, 0.65], [2.53, 4.37, 0.65], [1.24, 6.54, 0.64], [6.31, 2.14, 0.68], [6.33, 3.6, 2.71], [5.05, 5.78, 2.73], [-5.05, 5.79, 2.73], [-0.0, 1.42, 2.73], [-1.26, 3.61, 2.7], [-2.53, 5.79, 2.71], [2.52, 1.41, 2.7], [1.28, 3.6, 2.72], [-0.01, 5.8, 2.71], [5.05, 1.43, 2.74], [3.79, 3.6, 2.71], [2.53, 5.8, 2.7], [1.26, 7.98, 2.72], [-2.53, 2.86, 4.77], [-3.79, 5.05, 4.77], [1.26, 0.67, 4.78], [-0.01, 2.86, 4.76], [-1.27, 5.05, 4.77], [-2.54, 7.24, 4.77], [2.53, 2.86, 4.77], [1.26, 5.05, 4.76], [0.0, 7.23, 4.78], [5.06, 2.86, 4.79], [3.79, 5.04, 4.78], [2.53, 7.22, 4.76], [7.58, 2.85, 4.78], [-1.28, 2.1, 6.82], [-2.54, 4.32, 6.81], [-3.8, 6.5, 6.86], [1.25, 2.11, 6.82], [-0.01, 4.3, 6.8], [-1.27, 6.5, 6.82], [3.77, 2.11, 6.83], [2.53, 4.3, 6.83], [1.26, 6.48, 6.84], [6.33, 2.11, 6.85], [5.07, 4.28, 6.86], [3.81, 6.48, 6.82], [-6.32, 6.44, 6.8], [-0.01, 1.24, 8.78], [-1.32, 3.56, 8.82], [-2.49, 5.77, 8.91], [2.48, 1.39, 8.96], [1.25, 3.58, 8.84], [-0.02, 5.73, 8.85], [5.0, 1.39, 8.85], [3.77, 3.56, 8.9], [2.56, 5.78, 8.89], [1.26, 7.9, 8.93], [6.35, 3.52, 8.99], [5.08, 5.72, 8.86], [-5.03, 5.72, 8.91], [1.25, 0.59, 11.05], [-0.08, 2.59, 10.63], [-1.14, 4.87, 11.07], [-2.59, 7.19, 11.06], [2.35, 2.94, 11.05], [1.33, 5.27, 10.94], [-0.18, 7.21, 10.8], [4.94, 2.76, 10.96], [3.84, 5.04, 10.92], [2.63, 7.27, 11.08], [7.54, 2.69, 11.15], [-2.57, 2.72, 11.11], [-3.67, 4.91, 10.86], [4.43, 1.12, 13.64], [1.21, 4.36, 13.72], [-6.31, 6.59, 13.64], [5.68, 5.51, 13.66], [0.2, 5.6, 14.35], [-2.39, 6.18, 14.35], [-1.62, 3.64, 14.37], [3.36, 2.29, 14.35], [0.76, 2.88, 14.46], [-4.78, 6.93, 14.38], [-4.24, 4.5, 14.31], [2.06, 7.28, 14.38], [2.8, 4.72, 14.31], [-1.07, 1.21, 14.31], [5.2, 4.0, 14.36], [-0.33, 8.02, 14.3], [-1.26, 5.14, 15.3], [1.91, 1.84, 15.33], [3.17, 6.21, 15.29], [6.32, 2.93, 15.28], [-0.63, 2.57, 15.67], [-3.79, 5.85, 15.64], [3.79, 3.66, 15.63], [0.63, 6.94, 15.62], [6.71, 4.29, 16.55], [0.52, 1.49, 16.58], [-0.29, 4.11, 16.57], [3.56, 7.57, 16.55], [-2.64, 4.78, 16.55], [2.88, 0.81, 16.56], [2.3, 3.2, 16.57], [4.95, 2.59, 16.54], [4.15, 5.19, 16.54], [-0.87, 6.49, 16.55], [1.79, 5.87, 16.54], [7.31, 1.91, 16.53], [-6.32, 6.57, 17.46], [-3.16, 3.29, 17.46], [-1.89, 7.68, 17.47], [1.27, 4.39, 17.47], [-1.26, 5.12, 17.91], [1.9, 1.83, 17.92], [3.16, 6.21, 17.9], [6.32, 2.93, 17.9], [0.85, 3.02, 18.77], [-1.78, 3.62, 18.77], [-0.98, 1.04, 18.76], [-2.3, 6.31, 18.77], [-4.93, 6.9, 18.77], [-4.13, 4.32, 18.76], [5.28, 4.12, 18.76], [2.65, 4.71, 18.77], [3.45, 2.13, 18.77], [2.12, 7.4, 18.76], [-0.51, 7.99, 18.76], [0.29, 5.42, 18.77], [-0.64, 2.56, 19.8], [-3.79, 5.84, 19.8], [3.79, 3.65, 19.81], [0.63, 6.93, 19.8], [-6.32, 6.57, 20.02], [5.68, 5.48, 20.04], [4.43, 1.1, 20.04], [1.27, 4.37, 20.04], [0.84, 7.04, 12.82], [3.84, 3.66, 12.86], [-3.83, 6.02, 12.86], [-0.63, 2.57, 12.88], [0.55, 3.84, 11.87]], "top_of_the_easiest_route_A": [[3.82, 5.11, 23.73], [2.57, 7.31, 23.79], [7.57, 2.88, 23.79], [-2.49, 2.88, 23.58], [-3.76, 5.08, 23.58], [1.24, 0.76, 23.79], [0.01, 2.96, 23.58], [-1.26, 5.11, 23.91], [-2.58, 7.28, 23.58], [2.52, 2.94, 23.73], [1.28, 5.16, 23.58], [-0.04, 7.29, 23.58], [5.05, 2.9, 23.73], [1.09, 8.31, 20.95], [-5.21, 5.55, 20.95], [0.33, 1.47, 20.95], [4.24, 5.03, 20.96], [-2.05, 2.28, 20.99], [-2.84, 4.76, 20.97], [-3.32, 7.21, 20.99], [-0.78, 6.64, 20.97], [4.77, 2.58, 20.96], [-0.18, 3.92, 20.97], [2.38, 3.34, 20.96], [1.58, 5.84, 20.99], [3.16, 6.22, 21.51], [6.34, 2.92, 21.51], [-1.26, 5.11, 21.52], [1.89, 1.81, 21.51], [5.07, 4.37, 0.66], [3.81, 6.58, 0.69], [-6.33, 6.57, 0.73], [-1.25, 2.22, 0.64], [-2.56, 4.35, 0.68], [-3.78, 6.55, 0.65], [1.24, 2.21, 0.68], [0.04, 4.38, 0.68], [-1.29, 6.62, 0.68], [3.77, 2.19, 0.66], [2.53, 4.4, 0.66], [1.23, 6.57, 0.64], [6.31, 2.17, 0.69], [6.32, 3.66, 2.72], [5.04, 5.84, 2.74], [-5.06, 5.84, 2.74], [-0.01, 1.47, 2.74], [-1.27, 3.66, 2.72], [-2.54, 5.84, 2.73], [2.51, 1.46, 2.72], [1.27, 3.66, 2.73], [-0.02, 5.85, 2.72], [5.04, 1.48, 2.74], [3.78, 3.66, 2.71], [2.51, 5.85, 2.71], [1.24, 8.03, 2.74], [-2.54, 2.94, 4.79], [-3.8, 5.12, 4.8], [1.25, 0.73, 4.8], [-0.02, 2.93, 4.78], [-1.29, 5.12, 4.8], [-2.55, 7.3, 4.8], [2.52, 2.93, 4.78], [1.24, 5.13, 4.77], [-0.03, 7.3, 4.8], [5.04, 2.94, 4.78], [3.77, 5.12, 4.77], [2.51, 7.31, 4.79], [7.57, 2.93, 4.79], [-1.29, 2.21, 6.84], [-2.56, 4.42, 6.89], [-3.8, 6.58, 6.91], [1.24, 2.19, 6.83], [-0.03, 4.39, 6.82], [-1.31, 6.58, 6.89], [3.75, 2.2, 6.84], [2.51, 4.41, 6.82], [1.24, 6.58, 6.86], [6.29, 2.21, 6.84], [5.04, 4.39, 6.83], [3.77, 6.58, 6.84], [-6.36, 6.57, 6.84], [-0.03, 1.43, 8.86], [-1.3, 3.69, 8.9], [-2.5, 5.92, 9.18], [2.46, 1.5, 8.96], [1.24, 3.69, 8.83], [-0.01, 5.82, 8.88], [5.0, 1.53, 8.87], [3.76, 3.68, 8.86], [2.51, 5.87, 8.94], [1.19, 8.04, 8.94], [6.33, 3.68, 8.9], [5.04, 5.82, 8.87], [-5.12, 5.85, 8.89], [1.17, 0.68, 11.06], [0.06, 2.85, 10.76], [-1.04, 4.8, 11.54], [-2.64, 7.77, 11.23], [2.4, 3.1, 10.93], [1.24, 5.17, 11.04], [-0.27, 7.24, 10.86], [5.09, 3.04, 10.9], [3.74, 5.08, 10.99], [2.38, 7.33, 11.05], [7.56, 2.9, 11.09], [-2.54, 2.92, 11.07], [-4.03, 4.94, 10.85], [4.46, 1.1, 13.72], [1.26, 4.36, 13.64], [-6.33, 6.56, 13.62], [5.66, 5.47, 13.67], [0.21, 5.54, 14.37], [-2.37, 6.17, 14.39], [-1.63, 3.61, 14.38], [3.37, 2.26, 14.39], [0.76, 2.85, 14.31], [-4.77, 6.9, 14.32], [-4.22, 4.48, 14.31], [2.06, 7.25, 14.36], [2.82, 4.69, 14.32], [-1.06, 1.17, 14.35], [5.19, 3.94, 14.34], [-0.29, 7.99, 14.32], [-1.26, 5.1, 15.32], [1.88, 1.82, 15.29], [3.18, 6.19, 15.28], [6.32, 2.91, 15.3], [-0.63, 2.55, 15.63], [-3.79, 5.83, 15.62], [3.79, 3.64, 15.64], [0.65, 6.92, 15.64], [6.71, 4.27, 16.55], [0.52, 1.48, 16.54], [-0.28, 4.08, 16.55], [3.56, 7.56, 16.54], [-2.64, 4.77, 16.56], [2.87, 0.8, 16.55], [2.28, 3.18, 16.55], [4.95, 2.57, 16.54], [4.15, 5.18, 16.54], [-0.86, 6.47, 16.56], [1.8, 5.85, 16.54], [7.31, 1.89, 16.55], [-6.32, 6.56, 17.45], [-3.16, 3.28, 17.46], [-1.9, 7.66, 17.46], [1.27, 4.38, 17.47], [-1.26, 5.11, 17.92], [1.9, 1.82, 17.9], [3.16, 6.2, 17.9], [6.32, 2.91, 17.91], [0.85, 3.01, 18.76], [-1.78, 3.61, 18.77], [-0.97, 1.04, 18.76], [-2.3, 6.3, 18.77], [-4.93, 6.89, 18.76], [-4.13, 4.32, 18.76], [5.28, 4.11, 18.77], [2.65, 4.7, 18.76], [3.45, 2.13, 18.76], [2.12, 7.39, 18.76], [-0.51, 7.98, 18.76], [0.29, 5.41, 18.77], [-0.63, 2.55, 19.8], [-3.79, 5.84, 19.8], [3.79, 3.65, 19.81], [0.64, 6.93, 19.8], [-6.32, 6.57, 20.02], [5.68, 5.48, 20.04], [4.43, 1.1, 20.04], [1.27, 4.37, 20.04], [0.82, 6.82, 12.84], [3.78, 3.54, 12.84], [-3.72, 6.16, 12.81], [-0.83, 2.5, 12.84], [3.84, -0.63, 11.29]]}, "run_times": ["search for forms and paths on the learned potential PET-MAD, 17 runs (108 to 176 atoms): 1 to 434 s each on 8 vCPUs (AMD EPYC, AMD EPYC 9755, Intel Xeon).", "search for forms and paths on the learned potential PET-MAD, 3 runs (175 to 176 atoms): 33 to 4,638 s each on 16 vCPUs (AMD EPYC, AMD EPYC 9755).", "force constants on the learned potential PET-MAD, from which DFT's optimiser starts, 17 runs (175 to 176 atoms): 50 to 181 s each on 8 vCPUs (AMD EPYC, AMD EPYC 9755, Intel Xeon).", "r²SCAN relaxations of forms, paths and saddles in the DFT code, 6 runs (175 to 176 atoms): 385 to 876 s each on 16 vCPUs (AMD EPYC, AMD EPYC 9755, Intel Xeon, Intel Xeon Platinum 8488C).", "r²SCAN relaxations of forms, paths and saddles in the DFT code, 20 runs (175 to 176 atoms): 13 to 124 s each on one H100.", "r²SCAN single point, with a search for lower electronic states, in the DFT code, 12 runs (108 to 176 atoms): 37 to 66 s each on one H100.", "PBEsol stresses of the perfect crystal, for its lattice, in the DFT code (1 atoms): 4 s on 16 vCPUs (AMD EPYC).", "PBEsol single point, with a search for lower electronic states, in the DFT code, 7 runs (108 to 176 atoms): 24 to 37 s each on one H100.", "RPBE stresses of the perfect crystal, for its lattice, in the DFT code (1 atoms): 5 s on 16 vCPUs (AMD EPYC).", "RPBE single point, with a search for lower electronic states, in the DFT code, 7 runs (108 to 176 atoms): 25 to 40 s each on one H100.", "r²SCAN single point, with a search for lower electronic states, in the DFT code, 2 runs (108 to 175 atoms): 441 to 861 s each on 16 vCPUs (AMD EPYC).", "PBEsol single point, with a search for lower electronic states, in the DFT code, 2 runs (108 to 175 atoms): 281 to 433 s each on 16 vCPUs (AMD EPYC).", "RPBE single point, with a search for lower electronic states, in the DFT code, 2 runs (108 to 175 atoms): 298 to 489 s each on 16 vCPUs (AMD EPYC).", "r²SCAN relaxations of forms, paths and saddles in the DFT code, 3 runs (108 to 109 atoms): 269 to 439 s each on 8 vCPUs (AMD EPYC 9755)."]}